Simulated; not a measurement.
{"formula": "CuVO3", "space_group": "Im-3", "property": "vacancy", "of": {"defect": "O vacancy", "charge": 0}, "method": {"name": "r²SCAN supercell, relaxed in a fixed cell", "program": "dft", "known_error": "In 25 pure metals the vacancy's energy was 0.3 eV from the measured one on average and up to 1.1 eV off, and O's in twelve oxides 0.8 eV and up to 1.9; no alloy or metallic compound was checked, and of magnetic compounds only two oxides, whose O vacancies were 0.3 and 0.9 eV too high."}, "notes": ["The remaining notes are on the crystal's structure and ground state.", "A real form can lie above another if it is made at high pressure or temperature. DFT can also misrank two forms, as r²SCAN puts rutile above anatase, and hcp Co above bcc.", "r²SCAN binds monovalent Cu in oxides too weakly against divalent Cu and the metal, by about 0.1 eV for each Cu atom in our test against measurement. So it makes Cu₂O unstable against CuO and Cu, though the real one is stable.", "Without a U, r²SCAN can turn an insulating oxide or halide with moments into a metal.", "r²SCAN can give a metal moments that are too large, or that the real one lacks, and can choose the wrong order."], "caution": "The crystal's structure or ground state is in some doubt; see the notes after the results.", "structure": {"cell": {"a": 7.217}, "sites": [["Cu", "2a", 0, 0, 0], ["Cu", "6b", 0, 0.5, 0.5], ["V", "8c", 0.25, 0.25, 0.25], ["O", "24g", 0, 0.1847, 0.3023]], "relaxed_in": "r²SCAN", "starting_structure": "a calculated one from the Materials Project"}, "values": {"formation_energy_with_its_atom_put_in_its_element_eV": null, "element_as": null, "change_of_net_moment_muB": null}, "ground_state": {"method": "r²SCAN", "program": "dft", "energy_above_hull_meV_per_atom": 76, "magnetic_order": "ferrimagnetic"}, "notes_on_the_results": {"notes": ["Its energy isn't settled. Of the 28 atoms over 5.1 Å away, it moves 1 by more than the 0.5 Å that is allowed. The largest such move is Cu's 0.52 Å, so the supercell may be too small for it, or the crystal unstable. The crystal itself has a lower form, into which the defect lets it relax. With the atom put back, the supercell of 80 atoms relaxes to 3 meV per atom under the crystal, or 0.27 eV in all. There Cu has moved furthest, by 0.52 Å, and to within 0.1 Å the space group is Cm. In a metal, so small a gain may come from the sampling of k-points. In a supercell of 80 atoms that repeats every 10.2 Å, the calculation gave 2.39 eV for the vacancy, against O₂ molecules. The vacancy is set against the supercell relaxed without it, which lies 0.27 eV under the undistorted crystal. The cell's net moment changed by 2.00 μB. A lone vacancy's energy in this crystal may be very different, so nothing here counts as a value. A learned potential (PET-OMat) gave DFT its first guess.", "The remaining notes are on the crystal's structure and ground state.", "The crystal lies 76 meV per atom above another structure of this formula, one from the Materials Project in space group R-3."]}, "run_times": {"this_property": ["The learned potential PET-OMat, relaxations of a supercell with a vacancy (79 atoms, 1 defect position): 56 s on 16 vCPUs (Intel Xeon).", "r²SCAN relaxation in a fixed cell, 3 runs (3×3×3 k-mesh, spin-polarised): from 5.1 min (79 atoms, 10 steps) to 10 min (80 atoms, 17 steps) on 16 vCPUs (AMD EPYC), summing to 22 min.", "r²SCAN single point, 4 runs (spin-polarised): from 19 s (20 atoms, 864 k-points) to 13 min (80 atoms, 6×6×6 k-mesh) on 16 vCPUs (AMD EPYC), summing to 26 min.", "r²SCAN single point (20 atoms, 108 k-points, spin-polarised): 19 s on 4 vCPUs (AMD EPYC).", "Together these used 13 vCPU-hours.", "Its runs, timed or not, include those on the perfect crystal, but not any shared ones behind its element's energy."]}}